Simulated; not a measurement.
{"material": "amorphous Si₀.₈Zr₀.₂O₂ on Si", "family": "amorphous insulators on silicon, germanium and other cubic channels", "design": {"channel": "Si", "host": "Si", "guest": "Zr", "share": 0.2, "nitrogen": 0}, "what": "one cell of amorphous Si₀.₈Zr₀.₂O₂", "formula": "Zr7O70Si28", "method": "Quenched from the melt with the learned potential PET-MAD, which also gave the vibrations, and relaxed with its cell in r²SCAN (our DFT code). The gap with vibrations is from one snapshot, so its difference from the gap at rest is noisy. A gap is at Γ. It passes over one filled level for every 20 anions, and up to as many empty ones that are spread over fewer than ten atoms. The optical permittivity is from r²SCAN in VASP.", "check_against_measurements": {"summary": "This method failed its check, against internal photoemission from one group on 12 channels and photoemission from seven groups on silicon. Between channels, a change in the insulator's conduction edge over the channel's valence edge was 0.68 eV off (root mean square), where 0.5 was allowed and predicting no change gives 0.70. A change of insulator was 0.69 eV off for electrons, against 0.64, and 0.87 for holes, against 0.92. Without silica, both were about twice as far off as predicting no change. Against internal photoemission, the conduction edges of insulators other than silica lay 0.5 eV too low on silicon, on average, and 0.5 eV too high on germanium. Barriers for holes were 0.7 eV too high on average, and Al₂O₃'s and HfO₂'s on silicon 0.9 to 2.3 eV too high. Nine of the alloy channels weren't compared, SiGe among them. The channel's gap, which the barrier for electrons subtracts, is unchecked, as are the density, the permittivity and the bonds.", "properties": {}}, "caveats": ["By our own rule, a cell is partly crystallised if its cations' strongest Bragg peak is over half a perfect crystal's. Glassy ones have 0.15 to 0.4 of it, and some lie between.", "The hybrid's gaps of these glasses can miss those of real films by about 2 eV either way. Silica's is 9.9 eV against a measured 8.9 (Afanas'ev and Stesmans, 2000)."], "quench_ps": 13.8, "partly_crystallised": false, "density_g_cm3": 2.592, "optical_permittivity_zz": 2.375, "gap_ev": {"r2scan": 5.432, "hse06": 6.571, "dielectric_dependent_pbe0": 9.074, "dielectric_dependent_pbe0_with_vibrations": 8.832}, "cations": {"Si": {"anions_around": 4.036, "median_bond_angstrom": 1.624}, "Zr": {"anions_around": 4.857, "median_bond_angstrom": 1.978}}, "largest_force_left_ev_angstrom": 0.027, "structure_from_learned_potential": {"lattice_angstrom": [[11.667, 0.0, 0.0], [0.0, 11.667, 0.0], [0.0, 0.0, 11.667]], "sites_fractional": [["Si", 0.8766, 0.0701, 0.4407], ["O", 0.4073, 0.1441, 0.9965], ["Si", 0.1744, 0.3435, 0.9997], ["Zr", 0.6779, 0.2656, 0.8786], ["Si", 0.0797, 0.7373, 0.7773], ["O", 0.9573, 0.5941, 0.4792], ["O", 0.5727, 0.8167, 0.0181], ["Si", 0.3088, 0.7896, 0.0512], ["Zr", 0.2399, 0.6327, 0.5855], ["O", 0.8717, 0.1959, 0.3856], ["Si", 0.9584, 0.6674, 0.1954], ["O", 0.8946, 0.4775, 0.6569], ["O", 0.3722, 0.9591, 0.6576], ["O", 0.6836, 0.3006, 0.4813], ["O", 0.5015, 0.9724, 0.8499], ["O", 0.2829, 0.0639, 0.1687], ["O", 0.7385, 0.5702, 0.4746], ["Si", 0.4528, 0.0395, 0.7377], ["O", 0.413, 0.255, 0.1883], ["O", 0.299, 0.6809, 0.2944], ["O", 0.6066, 0.846, 0.2471], ["Si", 0.3922, 0.2319, 0.8907], ["O", 0.154, 0.698, 0.4621], ["Si", 0.4984, 0.8424, 0.9021], ["Si", 0.4037, 0.1272, 0.1332], ["O", 0.7317, 0.145, 0.7785], ["Zr", 0.7117, 0.5152, 0.6342], ["O", 0.1185, 0.2286, 0.5438], ["O", 0.2807, 0.3135, 0.9135], ["O", 0.7423, 0.0762, 0.2166], ["O", 0.5105, 0.301, 0.8696], ["O", 0.2994, 0.0335, 0.4618], ["O", 0.7246, 0.297, 0.2515], ["O", 0.7293, 0.8863, 0.7177], ["Si", 0.023, 0.1876, 0.6357], ["O", 0.9486, 0.489, 0.8636], ["O", 0.3482, 0.5218, 0.5167], ["Si", 0.4803, 0.5157, 0.4811], ["Si", 0.3643, 0.6116, 0.1912], ["O", 0.4325, 0.2573, 0.5335], ["O", 0.0393, 0.8655, 0.8058], ["O", 0.2669, 0.3026, 0.3471], ["Si", 0.5276, 0.7904, 0.1503], ["Si", 0.7578, 0.2, 0.1555], ["O", 0.9436, 0.8081, 0.2026], ["Si", 0.3716, 0.9335, 0.5214], ["O", 0.0778, 0.6694, 0.898], ["O", 0.493, 0.9083, 0.4418], ["Si", 0.9371, 0.2179, 0.9858], ["O", 0.207, 0.7282, 0.7237], ["O", 0.3614, 0.7876, 0.5266], ["O", 0.9584, 0.2845, 0.7121], ["O", 0.3644, 0.8113, 0.9256], ["Zr", 0.6101, 0.0139, 0.303], ["Si", 0.1688, 0.7175, 0.3277], ["O", 0.5496, 0.1618, 0.3753], ["O", 0.377, 0.1492, 0.7773], ["O", 0.9546, 0.6053, 0.07], ["O", 0.0678, 0.26, 0.9702], ["O", 0.8638, 0.413, 0.386], ["Si", 0.8525, 0.5509, 0.3999], ["O", 0.0607, 0.0067, 0.1709], ["O", 0.1307, 0.4739, 0.9904], ["O", 0.5931, 0.7742, 0.5825], ["Si", 0.3119, 0.3437, 0.222], ["Si", 0.8903, 0.3889, 0.7828], ["O", 0.5492, 0.7635, 0.8007], ["O", 0.8594, 0.3043, 0.9069], ["O", 0.9508, 0.9792, 0.3671], ["O", 0.5124, 0.4089, 0.3963], ["O", 0.6819, 0.2172, 0.0409], ["Si", 0.9922, 0.5674, 0.6106], ["O", 0.8587, 0.6123, 0.2758], ["Si", 0.5428, 0.2791, 0.4467], ["Si", 0.1817, 0.9975, 0.1013], ["O", 0.9873, 0.6842, 0.6861], ["Si", 0.783, 0.3029, 0.3773], ["O", 0.748, 0.0212, 0.4683], ["Si", 0.6525, 0.7711, 0.7088], ["O", 0.1774, 0.0492, 0.9739], ["O", 0.0937, 0.106, 0.7209], ["O", 0.1927, 0.859, 0.0752], ["Si", 0.4988, 0.768, 0.4838], ["O", 0.3974, 0.8434, 0.1452], ["O", 0.7448, 0.3947, 0.7675], ["Zr", 0.2774, 0.2068, 0.4814], ["O", 0.1197, 0.5167, 0.621], ["O", 0.5079, 0.6446, 0.424], ["O", 0.2089, 0.3231, 0.1317], ["O", 0.2967, 0.6527, 0.0748], ["O", 0.92, 0.0998, 0.5763], ["O", 0.1343, 0.8521, 0.3121], ["O", 0.0836, 0.64, 0.25], ["Si", 0.025, 0.5577, 0.9574], ["O", 0.891, 0.2217, 0.1158], ["O", 0.4977, 0.6536, 0.1757], ["Si", 0.0176, 0.9113, 0.2633], ["O", 0.5066, 0.0493, 0.1769], ["O", 0.7258, 0.6563, 0.7208], ["O", 0.3542, 0.4756, 0.2129], ["Zr", 0.0606, 0.0207, 0.8584], ["O", 0.5488, 0.4989, 0.6008], ["O", 0.5583, 0.0664, 0.6507], ["Zr", 0.7229, 0.0389, 0.6503], ["O", 0.9269, 0.0906, 0.9323]]}, "structure_after_r2scan": {"lattice_angstrom": [[12.122, -0.077, 0.447], [-0.077, 11.398, -0.247], [0.447, -0.247, 11.82]], "sites_fractional": [["Si", 0.9122, 0.0767, 0.4843], ["O", 0.3889, 0.1297, 0.9857], ["Si", 0.1657, 0.3419, 0.9978], ["Zr", 0.6691, 0.2863, 0.9044], ["Si", 0.0876, 0.7397, 0.7771], ["O", 0.9606, 0.5952, 0.4872], ["O", 0.5453, 0.8053, 0.9789], ["Si", 0.2935, 0.7885, 0.0455], ["Zr", 0.239, 0.62, 0.5772], ["O", 0.8392, 0.161, 0.4126], ["Si", 0.9721, 0.6549, 0.2085], ["O", 0.8893, 0.4861, 0.6654], ["O", 0.3865, 0.9812, 0.6324], ["O", 0.6785, 0.3073, 0.4917], ["O", 0.4843, 0.9622, 0.8259], ["O", 0.2688, 0.0615, 0.1706], ["O", 0.75, 0.5571, 0.4784], ["Si", 0.4594, 0.0478, 0.724], ["O", 0.39, 0.2589, 0.1691], ["O", 0.2991, 0.6908, 0.2853], ["O", 0.5936, 0.8463, 0.1973], ["Si", 0.3907, 0.233, 0.8952], ["O", 0.1621, 0.6904, 0.4622], ["Si", 0.4679, 0.8313, 0.8754], ["Si", 0.3829, 0.1244, 0.1214], ["O", 0.6991, 0.1299, 0.8484], ["Zr", 0.7041, 0.4851, 0.6247], ["O", 0.1815, 0.274, 0.586], ["O", 0.278, 0.31, 0.9186], ["O", 0.7261, 0.083, 0.1875], ["O", 0.5055, 0.3072, 0.895], ["O", 0.3144, 0.0351, 0.4434], ["O", 0.7477, 0.2991, 0.2732], ["O", 0.6945, 0.8585, 0.7439], ["Si", 0.0666, 0.2179, 0.6408], ["O", 0.9445, 0.4976, 0.8684], ["O", 0.3578, 0.517, 0.5059], ["Si", 0.4883, 0.514, 0.4701], ["Si", 0.3527, 0.6123, 0.1768], ["O", 0.4411, 0.2575, 0.5245], ["O", 0.0594, 0.8749, 0.8071], ["O", 0.2564, 0.3053, 0.3421], ["Si", 0.51, 0.7865, 0.114], ["Si", 0.7573, 0.2172, 0.1573], ["O", 0.9483, 0.796, 0.2321], ["Si", 0.3832, 0.9389, 0.5016], ["O", 0.0804, 0.6734, 0.8957], ["O", 0.5065, 0.9059, 0.4239], ["Si", 0.9313, 0.2222, 0.9732], ["O", 0.21, 0.7228, 0.7153], ["O", 0.3697, 0.7914, 0.5154], ["O", 0.9767, 0.3006, 0.714], ["O", 0.3383, 0.8122, 0.9159], ["Zr", 0.5929, 0.0141, 0.2624], ["Si", 0.1718, 0.7159, 0.3305], ["O", 0.5667, 0.1602, 0.365], ["O", 0.3899, 0.1608, 0.7731], ["O", 0.9664, 0.6072, 0.0779], ["O", 0.0623, 0.2582, 0.9607], ["O", 0.8804, 0.3895, 0.4175], ["Si", 0.8685, 0.5333, 0.4125], ["O", 0.0538, 0.0042, 0.1978], ["O", 0.1256, 0.4729, 0.9792], ["O", 0.5903, 0.7758, 0.5718], ["Si", 0.2898, 0.3447, 0.2139], ["Si", 0.8897, 0.3959, 0.7835], ["O", 0.5035, 0.7388, 0.7725], ["O", 0.8571, 0.3077, 0.903], ["O", 0.9506, 0.9676, 0.3983], ["O", 0.5253, 0.4039, 0.3829], ["O", 0.679, 0.2696, 0.0678], ["Si", 0.9902, 0.5714, 0.6156], ["O", 0.8822, 0.5795, 0.2853], ["Si", 0.5522, 0.2794, 0.4405], ["Si", 0.1656, 0.9965, 0.1132], ["O", 0.9935, 0.6915, 0.6938], ["Si", 0.789, 0.2879, 0.3977], ["O", 0.835, 0.035, 0.5927], ["Si", 0.6224, 0.7482, 0.7002], ["O", 0.1573, 0.053, 0.9931], ["O", 0.108, 0.1205, 0.7222], ["O", 0.181, 0.8555, 0.0843], ["Si", 0.504, 0.7678, 0.4754], ["O", 0.3862, 0.8445, 0.126], ["O", 0.7482, 0.3831, 0.7673], ["Zr", 0.2937, 0.2159, 0.4729], ["O", 0.1114, 0.5144, 0.615], ["O", 0.5179, 0.6418, 0.4108], ["O", 0.1889, 0.3271, 0.1301], ["O", 0.2855, 0.6489, 0.0683], ["O", 0.0145, 0.1522, 0.5305], ["O", 0.1331, 0.8512, 0.325], ["O", 0.0935, 0.6331, 0.2535], ["Si", 0.0264, 0.5606, 0.9558], ["O", 0.8851, 0.2261, 0.1041], ["O", 0.4818, 0.6493, 0.1464], ["Si", 0.0179, 0.9049, 0.289], ["O", 0.4872, 0.0572, 0.1609], ["O", 0.6912, 0.6319, 0.7124], ["O", 0.3374, 0.477, 0.205], ["Zr", 0.0722, 0.0357, 0.859], ["O", 0.5491, 0.4975, 0.5857], ["O", 0.5776, 0.0766, 0.6566], ["Zr", 0.7153, 0.0237, 0.7141], ["O", 0.9251, 0.0912, 0.9151]]}, "run_times": ["r²SCAN and HSE06 on the channel's crystal in our DFT code (8 atoms): 26 s on 16 vCPUs (Intel Xeon).", "melt, quench and vibrations of the glass with PET-MAD, 6 runs (105 atoms): 2,096 to 2,919 s each on 4 vCPUs (AMD EPYC).", "r²SCAN relaxation of the glass in our DFT code, 6 runs (105 atoms): 147 to 298 s each on 16 vCPUs (AMD EPYC, Intel Xeon).", "levels of the glass in our DFT code, once with HSE06 and twice with dielectric-dependent PBE0, 6 runs (105 atoms): 172 to 448 s each on 16 vCPUs (AMD EPYC, Intel Xeon).", "melt and quench of the insulator on the channel with PET-MAD, 10 runs (224 atoms): 577 to 1,143 s each on 16 vCPUs (AMD EPYC, Intel Xeon).", "r²SCAN relaxation of the stack in our DFT code, 10 runs (224 atoms): 92 to 252 s each on 16 vCPUs (AMD EPYC, Intel Xeon)."]}